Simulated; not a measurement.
{"formula": "C9H5N3", "space_group": "P2_1/c", "property": "effective masses", "method": {"name": "r²SCAN+rVV10 without spin–orbit coupling or phonons, as the bare bands' conductivity masses, averaged over each edge's carriers at 300 K", "program": "The DFT code and BoltzTraP2 26.3.1"}, "notes": ["A carrier's mass is the harmonic mean over directions.", "The distance to the next band is the least at one k-point, among the states within 0.1 eV of the edge.", "Coordinates of k are in the reciprocal axes of the conventional cell.", "The remaining notes are on the crystal's structure and ground state.", "In a crystal of molecules, the gap in r²SCAN+rVV10 was typically 35 to 45% narrower than by G₀W₀ in our tests."], "structure": {"cell": {"a": 3.74, "b": 18.731, "c": 10.029, "beta": 92.03}, "sites": [["C", "4e", 0.0531, 0.1709, 0.4206], ["C", "4e", 0.1231, 0.1057, 0.4776], ["C", "4e", 0.1654, 0.2346, 0.4849], ["C", "4e", 0.3147, 0.1023, 0.6015], ["C", "4e", 0.3136, 0.6026, 0.6631], ["C", "4e", 0.3532, 0.233, 0.6048], ["C", "4e", 0.3509, 0.028, 0.1642], ["C", "4e", 0.4341, 0.167, 0.6653], ["C", "4e", 0.4354, 0.5389, 0.7265], ["H", "4e", 0.0303, 0.0564, 0.4315], ["H", "4e", 0.0947, 0.6743, 0.1741], ["H", "4e", 0.0989, 0.215, 0.9379], ["H", "4e", 0.1634, 0.6002, 0.5685], ["H", "4e", 0.4412, 0.2183, 0.1543], ["N", "4e", 0.2703, 0.0805, 0.1102], ["N", "4e", 0.3769, 0.6653, 0.7168], ["N", "4e", 0.3819, 0.0381, 0.6582]], "relaxed_in": "r²SCAN+rVV10", "starting_structure": "a measured one from the Crystallography Open Database"}, "values": {"electron_mass_mₑ": 8.0, "electron_masses_by_direction_mₑ": {"along a": 3.4, "along b": 26, "along c": 26}, "electron_density_of_states_mass_mₑ": 7.8, "effective_density_of_conduction_states_at_300_K_per_cm3": 5.5e+20, "conduction_bottom_at": "near k = (0.01, 0, 0.35)", "distance_to_the_next_conduction_band_eV": 0.0, "hole_mass_mₑ": 4.9, "hole_masses_by_direction_mₑ": {"at 6° from a": 2.2, "at 6° from the normal to the ab plane": 12, "along b": 12}, "hole_density_of_states_mass_mₑ": 5.5, "effective_density_of_valence_states_at_300_K_per_cm3": 3.2e+20, "valence_top_at": "Γ", "distance_to_the_next_valence_band_eV": 0.0}, "ground_state": {"method": "r²SCAN+rVV10", "program": "dft", "energy_above_hull_meV_per_atom": 285, "magnetic_order": "none"}, "notes_on_the_results": {"notes": ["The conduction band comes within 0.02 eV of its bottom at Γ too."], "on_the_method": {"known_error": "We have no test on crystals of molecules or on bands as narrow as its electrons' and holes', whose masses depend strongly on the functional, and whose real carriers often hop as small polarons."}}, "run_times": {"this_property": ["r²SCAN+rVV10 single point with band energies, 6 runs (68 atoms, 16 k-points): from 8 s (bands at 1 k-point) to 56 s (bands at 320 k-points) on 16 vCPUs (AMD EPYC), summing to 3.0 min.", "BoltzTraP2, band interpolation and Boltzmann transport (68 atoms, 12 bands, 319 irreducible k-points): 11 s on 4 vCPUs (AMD EPYC).", "Together these used 49 vCPU-minutes."]}}